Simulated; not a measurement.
{"formula": "KHg2RuBr8", "space_group": "P-1", "property": "magnetic ground state among collinear orders", "method": {"name": "r²SCAN+rVV10", "program": "dft", "known_error": "On insulators without a U in our tests, it told rightly whether a magnet has a net moment or is an antiferromagnet in 124 of 135, missed measured ordered moments by 0.4 μB on average, and gave an order to 9 of 22 that really have none. Its competing phases and elements may have used any of our builds. Put on one zero, their energies agreed within 0.13 meV per atom in nine of ten, but about one magnetic run in fifty ended in another state."}, "notes": ["The moments are spins alone, and a site's is that within a sphere whose radius is about 0.4 of its atom's shortest bond. That holds only a third to three quarters of a 4d or 5d ion's spin.", "A label such as Br2 counts that element's sites, in the structure's order.", "The values with spin–orbit coupling rest on a further run, with no atom moved and the spins started along c. All the others leave it out.", "Without a U, the gap in r²SCAN+rVV10 of a compound with moments on an open d shell can be several times too narrow.", "The magnetic orders were compared without spin–orbit coupling, which is strong on Ru, and can change which is lowest."], "caution": "Some of these results are doubtful; see the notes after them.", "values": {"magnetic_order": "ferromagnetic", "kind_of_order_is_decided_in_this_method": false, "net_moment_μB_per_formula_unit": 1.0, "magnetisation_T": 0.033, "site_moments_μB": {"Ru": 0.77, "Br2": 0.03}, "with_spin_orbit": {"sizes_of_spin_moments_μB": {"Ru": 0.76}, "net_spin_moment_μB_per_formula_unit": 0.99}, "without_it_on_the_same_k_points": {"sizes_of_spin_moments_μB": {"Ru": 0.77}, "net_spin_moment_μB_per_formula_unit": 1.0}, "list_of_orders": [{"order": "spins opposed in none of the Ru–Ru pairs at 6.66 Å, all at 6.74 Å and all at 8.55 Å", "energy_meV_per_magnetic_atom": -0.3}, {"order": "spins opposed in none of the Ru–Ru pairs at 6.66 Å, none at 6.74 Å and all at 8.55 Å", "energy_meV_per_magnetic_atom": -0.3}, {"order": "spins opposed in all of the Ru–Ru pairs at 6.66 Å, all at 6.74 Å and none at 8.55 Å", "energy_meV_per_magnetic_atom": 0.0}, {"order": "parallel spins", "energy_meV_per_magnetic_atom": 0}]}, "structure": {"cell": {"a": 6.739, "b": 6.659, "c": 8.546, "alpha": 70.07, "beta": 82.57, "gamma": 80.19}, "sites": [["K", "1a", 0, 0, 0], ["Hg", "2i", 0.5041, 0.5753, 0.2265], ["Ru", "1g", 0, 0.5, 0.5], ["Br", "2i", 0.0709, 0.5151, 0.7766], ["Br", "2i", 0.1607, 0.8325, 0.3604], ["Br", "2i", 0.3389, 0.2811, 0.4878], ["Br", "2i", 0.462, 0.8016, 0.9143]], "relaxed_in": "r²SCAN+rVV10", "starting_structure": "a calculated one from the Alexandria database"}, "ground_state": {"method": "r²SCAN+rVV10", "program": "dft", "energy_above_hull_meV_per_atom": 26}, "notes_on_the_results": {"notes": ["By their coarse meshes of k-points, the list's energies can be several meV off.", "The lowest orders that were compared lie within 1 meV per magnetic atom of each other, so in this method the crystal would order only below about 10 K, if at all, unless other pairs of spins couple more strongly.", "The crystal's relaxation moved far from the starting structure.", "The magnetic order is undecided, since the lowest states are too close to rank with confidence. One of them has opposed spins and no net moment, and the values are for another.", "No state is clearly lower than this one, of those found from 13 collinear starts. The list's distances and energies, per Ru, are from rougher runs with fewer k-points, on the structure relaxed from parallel spins. With the full k-points, and relaxed only where that promised a gain, the best other state lies 0.3 meV per Ru lower. That is so slight that parallel spins are shown by convention. The gap depends on the order: in r²SCAN+rVV10 and on the same k-points, another state, with opposed spins and no net moment, has a gap that is 0.18 eV wider. The list leaves out further states, from +0.1 up."]}}